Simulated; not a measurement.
{"formula": "OsGa3", "space_group": "P4_2/mnm", "property": "refractive index and optical absorption", "method": {"name": "r²SCAN by independent particles, moved to HSE06's gap, without excitons, local fields, phonons or spin–orbit coupling", "program": "dft", "known_error": "In our tests on 54 crystals with direct gaps over 1.2 eV, it missed the refractive index measured below the gap by 3% on average, while Abbe numbers were about a quarter too high, and absorption near the edge was often only half the measured."}, "notes": ["If p, d or f levels of Os form a band edge, spin–orbit coupling mixes them, which can brighten a weak or forbidden transition, though not one that parity forbids, and can shrink the spread between polarisations.", "The onsets share the error of HSE06's gap. In our tests on 13 compounds of Ru, Rh or Os without moments, to which it gave under 2.3 eV, HSE06's gap was always wider than the measured one, by 0.35 eV on average.", "The remaining notes are on the crystal's structure and ground state.", "In an intermetallic compound, boride, carbide or silicide of a transition metal, the gap in r²SCAN can be too wide as well as too narrow."], "caution": "Some of these results are doubtful; see the notes after them.", "structure": {"cell": {"a": 6.483, "c": 6.788}, "sites": [["Os", "4f", 0.161, 0.161, 0], ["Ga", "4c", 0, 0.5, 0], ["Ga", "8j", 0.3456, 0.3456, 0.266]], "relaxed_in": "r²SCAN", "starting_structure": "a calculated one from the Materials Project"}, "values": {"refractive_index_at_long_wavelengths": 3.73, "electronic_permittivity": 13.9, "refractive_index_at_589_nm": 4.45, "refractive_index_at_589_nm_by_polarisation": {"across c": 4.25, "along c": 4.81}, "birefringence_at_long_wavelengths": 0.161, "birefringence_at_589_nm": 0.56, "abbe_number": null, "onset_of_direct_absorption_at_1_per_μm_eV": 1.55, "onset_above_band_gap_eV": 0.4, "onset_of_direct_absorption_at_10_per_μm_eV": 1.99, "direct_absorption_at_589_nm_per_μm": 19, "efficiency_of_an_ideal_solar_cell_0.5_μm_thick_by_direct_absorption_percent": 21.4}, "ground_state": {"method": "r²SCAN", "program": "dft", "energy_above_hull_meV_per_atom": 0, "magnetic_order": "none"}, "notes_on_the_results": {"notes": ["Every transition is moved up by 0.38 eV, which makes the least direct gap 1.48 eV, as in HSE06. The band gap in HSE06 is 1.15 eV, and without phonons nothing is absorbed between the two.", "The transition across r²SCAN's least direct gap, at M, is forbidden or nearly so: its Kane energy 2|p|²/m is under 0.01 eV. The first transition at that point whose mean Kane energy is 1 eV or more lies 1.37 eV higher.", "Some polarisation reaches 1 per μm at 1.54 eV, and at 1.76 eV all of them do, a spread of 0.22 eV. By axis, it is first reached at 1.54 eV across c and 1.76 eV along c.", "Up to 8 eV, the mean ε₂, smoothed, has a peak of 20 at 4.7 eV.", "Light of 589 nm lies above the direct gap, so the index there is the real part of a complex one, which we haven't tested and which can change fast with the wavelength. The mean index rises by 0.2471 from 656 to 486 nm, for an Abbe number of 13.9, which doesn't count, since the crystal absorbs at or near those wavelengths.", "Sunlight (AM1.5G) offers 42.6 mA/cm² above the band gap of 1.15 eV, of which a film 500 nm thick on a mirror, with no reflection at its front, absorbs 27.6 by direct transitions. With only the radiative loss of a perfect absorber with that gap, a film's efficiency would be 21.4%. With so indirect a gap a real film also absorbs with a phonon's help, as silicon does, and could be far more efficient."]}, "run_times": {"this_property": ["HSE06 single point with band energies (16 atoms, 54 k-points, bands at 7 k-points): 35 s on 16 vCPUs (AMD EPYC).", "r²SCAN single point with independent-particle optics, 2 runs (16 atoms, 54 k-points): 34 s (1 k-point for the optics, 43 empty bands) and 7.6 min (77 empty bands) on 4 vCPUs.", "Together these used 42 vCPU-minutes."]}}